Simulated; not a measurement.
{"title": "A matched pair for the selective deposition of C-doped Si: SiH₃Me, with no inhibitor, on Cl-terminated SiGe and on SiO₂", "precursor": "SiH₃Me [methylsilane]", "series": ["Selective deposition: SiH₃Me [methylsilane], with no inhibitor, on two surfaces. The first is each member in turn, and the second is amorphous SiO₂ with 4.1 OH per nm²", "Selective deposition: each precursor, with no inhibitor, on two surfaces. The first is Si₀.₅Ge₀.₅(100)-(2×1), with one Cl on each dimer atom, and the second is amorphous SiO₂ with 4.1 OH per nm²"], "method": "Plane-wave PAW DFT, on periodic slabs. Learned potentials quenched any glass and proposed the poses and paths, and r²SCAN+rVV10 refined the lowest, so it gives the structures, bond lengths and charges. The other functionals' energies are single points on those structures, with hybrids only where the slab has a gap. A lower pose or path may exist, and only a few sorts of first reaction were searched.", "known_errors": "Such calculations failed our test of whether they predict a measured selectivity. A kinetic rule, which we fixed beforehand, turned their energies into a call of growth on one surface, on the other, or with no selectivity. It was right for 22 of 50 published cases (44%), where always saying “no selectivity” is right for 25. Of the 25 selective cases it got 6 and had 3 backwards, and it called 9 of the other 25 selective. Where all the functionals agreed it was right for 19 of 38. On 24 further cases it got 11, as does that same guess. This tests the slabs, the energies and that rule together, and says nothing of any one energy's accuracy. The simpler comparisons of rates that are given here weren't tested themselves, and neither they nor the methods' agreement should be read as a forecast of whether or where a film grows. Each surface is one small, ideal patch, which is taken to stay as it is. A rate is that of the most reactive site that was found, however scarce, so a face with few such sites can seem as reactive as one with many. Steps, grain boundaries, dirt, later reactions, the precursor's decomposition in the gas and the growth of nuclei are left out, so a ratio of first steps' rates isn't a film's selectivity. This method's transition states missed our check against measurements: r²SCAN+rVV10 put 18 of 19, mostly of small molecules on silicon and metals, lower against the gas than experiments do, and was off by 0.38 eV on average (76% of their mean size, or 3.7 decades in a rate at 250 °C), and rev-vdW-DF2 by 0.30 eV (59%). A second check judged r²SCAN+rVV10's mean errors by pass marks that we fixed beforehand. Its measurements are mostly of small molecules, and its desorptions mostly of weakly bound ones, near 200 K. The 55 free-energy barriers to desorption from metals were 22% off, mostly too high, which passes, but is no better than guessing one value for all (rev-vdW-DF2 was 30% off, mostly too low, and misses). Without Au and Ag r²SCAN+rVV10's error is 32%, which would miss. The 31 on bare oxides and graphite were 18% off, which passes (rev-vdW-DF2 was 29% off, and misses). The 20 prefactors of desorption were 1.5 decades off, mostly too high, which only just passes, but is no better than guessing one value for all. The 16 free-energy barriers to a first reaction on metals were 26% off, mostly too low, which misses (rev-vdW-DF2 was 26% off, mostly too low, and misses). The 14 free-energy barriers to a layer's decomposition on metals were 51% off, mostly too high, which misses, and is no better than guessing one value for all (rev-vdW-DF2 was 50% off, and misses). The worst was four times too high, in a perfect layer that left its fragments no free site, and 3 more layers gave no value. The 10 chances that a precursor reacts at a collision were 4.2 decades off, too high in 8, which misses, and is no better than guessing one value for all (rev-vdW-DF2 was 4.0 decades off, too high in 8, and misses). About half of those references are our estimates from the dose that saturates a face, whereas the calculation is for its best site. The 12 chances that H₂ or CH₄ reacts at a collision with a metal were 1.6 decades off, too high in 12, which passes (rev-vdW-DF2 was 1.0 decades off, too high in 10, and passes). The 43 full layers' densities were 27% off, which misses. On metals the outcome was right for 42 of 43 molecules that react on heating, and 18 of 27 that leave whole, which misses. Another 5 of its slowest cases hadn't ended. No rate was checked for a precursor of Mo, Ru or Hf, on a native oxide, or for any precursor on a layer. The SiO₂ slab isn't in its lowest form. The values here count from the slab as it was prepared, unless they say otherwise.", "definitions": "Energies are electronic ones, in eV, with no zero-point term. A binding energy, a top and a reaction energy count from the surface and the molecule apart, and are negative where they lie lower. A reaction's top is its highest saddle, or what stands in for one, and its products may lie higher still. Its barrier is that top above the whole molecule's bound state, as it's given. No barrier was searched between that state and the gas or a path's start, so the desorption barrier is taken as the binding's size. A reaction's values are those of the site where its path was followed, and its product may lie lower at another. A table of the fastest reaction's rates takes each method's own fastest at each temperature. A star marks what is bound to the surface, and ·H a molecule or ligand that has taken up a hydrogen.", "rates": {"about": "Rates are by transition-state theory, from each named method's energies on r²SCAN+rVV10's structures, with a value for each temperature. The spread is the range of the methods' logarithms. rev-vdW-DF2 and optB88-vdW are close kin, so their agreement shows little. Gases are ideal, with their translation, rigid rotation, symmetry number and spin. Calculated vibrations are r²SCAN+rVV10's harmonic ones, of the whole molecule and of the surface's light atoms that it engages. A small imaginary one counts as real, and any under 50 cm⁻¹ is raised to that. Estimated vibrations come from a rule of ours, which turns a gas's rigid motions into soft vibrations and is fitted to calculated ones, so their prefactors are only typical ones. On 919 calculated states, most of them outside that fit, it misses the free energy's thermal part by 12% on average (about 13-fold in a rate at 280 °C), and by far more with bulky ligands, so it's shifted to match a like calculated state where there is one. Every site is taken to cover 0.2 nm², to match the calculated one, to ignore its neighbours and to trap each molecule that strikes it while it's empty. Desorption follows from that by detailed balance. “At once” marks a constant over kT/h, about 10¹³ s⁻¹, where this theory fails and no spread is given. A reaction's rate is how fast an unreacted site is converted for good, if that were its only reaction. A product can fall back until its by-product leaves, or until a further step uses it up, which is assumed to take a second. Only the time that a site spends unreacted is counted, so a rate can exceed that step's. The rate includes the wait for a molecule, so it can't exceed the collisions, and methods that all reach that limit may still differ on the barrier. Tunnelling, other conformers and a weakly bound molecule's free gliding are left out, so the spread isn't the whole error. These are single steps on an ideal face, and not rates of growth.", "celsius": [400, 500, 600], "pressures_Pa": {"precursor": 10}}, "surfaces": {"Cl-terminated SiGe": {"is": "Si₀.₅Ge₀.₅(100)-(2×1), with one Cl on each dimer atom", "note": "The alloy is one random arrangement, with each layer half Ge and every dimer Si–Ge, whereas Ge gathers at a real face.", "slab's_band_edges_from_the_vacuum_eV": {"r²SCAN+rVV10": {"highest_filled": -6.31, "lowest_empty": -4.83}, "HSE06-D3(BJ)": {"highest_filled": -6.61, "lowest_empty": -4.71}}}, "SiO₂": {"is": "amorphous SiO₂ with 4.1 OH per nm²", "note": "This is one patch of 1.5 nm² of one glass, whose sites differ from each other and from other patches'. It has strained small rings, and hollows about 5 Å deep.", "slab's_band_edges_from_the_vacuum_eV": {"r²SCAN+rVV10": {"highest_filled": -8.15, "lowest_empty": -1.93}, "HSE06-D3(BJ)": {"highest_filled": -9.09, "lowest_empty": -1.75}}}}, "precursor_on_the_clean_surfaces": {"Cl-terminated SiGe": {"cell": "1.22 nm², 80 atoms before the gas, 2×2 k-points and 510 eV", "whole_molecule": {"held_by": "no bond or hydrogen bond, going by distances", "shortest_distances_Å": {"its Si to the face's Cl": 3.7}, "binding_energy_eV": {"r²SCAN+rVV10": -0.2, "rev-vdW-DF2": -0.18, "optB88-vdW": -0.26, "HSE06-D3(BJ)": -0.23, "ωB97M-V": -0.22, "spread": "0.08 eV (40%)"}, "vibrations": "calculated", "desorption": {"log10_rate_constant_per_second": {"r²SCAN+rVV10": ["at once", "at once", "at once"], "rev-vdW-DF2": ["at once", "at once", "at once"], "optB88-vdW": ["at once", "at once", "at once"], "HSE06-D3(BJ)": ["at once", "at once", "at once"], "ωB97M-V": ["at once", "at once", "at once"]}}}, "fastest_reaction_by_r²SCAN+rVV10_at_500_C": {"equation": "Cl* + SiH₃Me → H* + SiH₂MeCl", "sort": "a swap of its H for the face's Cl", "lengths_at_its_top_Å": {"Si–H, parting": 1.7, "Si–Cl, forming": 2.66, "H–Ge, forming": 1.67}, "barrier_eV": {"r²SCAN+rVV10": 1.24, "rev-vdW-DF2": 1.13, "optB88-vdW": 1.15, "HSE06-D3(BJ)": 1.19, "ωB97M-V": 1.23, "spread": "0.11 eV (9%)"}, "top_eV": {"r²SCAN+rVV10": 1.04, "rev-vdW-DF2": 0.95, "optB88-vdW": 0.89, "HSE06-D3(BJ)": 0.95, "ωB97M-V": 1.01, "spread": "0.15 eV (14%)"}, "reaction_energy_with_the_by_product_in_the_gas_eV": {"r²SCAN+rVV10": -0.35, "rev-vdW-DF2": -0.29, "optB88-vdW": -0.24, "HSE06-D3(BJ)": -0.3, "ωB97M-V": -0.38, "spread": "0.14 eV (40%)"}, "desorption_barrier_of_the_by_product_eV": {"r²SCAN+rVV10": 0.2, "rev-vdW-DF2": 0.19, "optB88-vdW": 0.28, "HSE06-D3(BJ)": 0.25, "ωB97M-V": 0.23, "spread": "0.09 eV (45%)"}, "vibrations": "calculated", "log10_prefactor_per_second_at_500_C": 11.0}, "log10_rate_of_the_fastest_reaction_per_site_per_second": {"r²SCAN+rVV10": [-7.3, -6.2, -5.3], "rev-vdW-DF2": [-6.6, -5.6, -4.8], "optB88-vdW": [-6.1, -5.2, -4.4], "HSE06-D3(BJ)": [-6.6, -5.6, -4.8], "ωB97M-V": [-7.1, -6.0, -5.2], "spread": [1.2, 1.0, 0.9]}, "other_reactions": [{"equation": "SiH₃Me → SiH₂Me* + H*", "r²SCAN+rVV10": {"top_eV": 1.58, "reaction_energy_eV": 0.36}, "notes_on_the_results": {"doubts": ["At 500 °C its product mostly falls back."]}}]}, "SiO₂": {"cell": "1.45 nm², 101 atoms before the gas, 1×1 k-points and 540 eV", "whole_molecule": {"held_by": "no bond or hydrogen bond, going by distances", "shortest_distances_Å": {"its H to the face's H": 2.08}, "bader_charge_of_the_bound_molecule_e": 0.02, "binding_energy_eV": {"r²SCAN+rVV10": -0.48, "rev-vdW-DF2": -0.48, "optB88-vdW": -0.65, "HSE06-D3(BJ)": -0.6, "ωB97M-V": -0.53, "spread": "0.17 eV (35%)"}, "vibrations": "calculated", "desorption": {"log10_prefactor_per_second_at_500_C": 14.6, "log10_rate_constant_per_second": {"r²SCAN+rVV10": [12.2, 12.5, 12.7], "rev-vdW-DF2": [12.2, 12.5, 12.7], "optB88-vdW": [10.9, 11.4, 11.7], "HSE06-D3(BJ)": [11.3, 11.7, 12.0], "ωB97M-V": [11.8, 12.2, 12.4], "spread": [1.3, 1.1, 1.0]}}}, "fastest_reaction_by_r²SCAN+rVV10_at_500_C": {"equation": "O–H* + SiH₃Me → O–SiH₂Me* + H₂", "sort": "exchange of its H with the face's O–H", "lengths_at_its_top_Å": {"O–H, parting": 1.18, "Si–H, parting": 1.72, "H–H, forming": 1.03, "Si–O, forming": 1.84}, "barrier_eV": {"r²SCAN+rVV10": 1.49, "rev-vdW-DF2": 1.5, "optB88-vdW": 1.56, "HSE06-D3(BJ)": 1.64, "ωB97M-V": 1.78, "spread": "0.29 eV (19%)"}, "top_eV": {"r²SCAN+rVV10": 1.01, "rev-vdW-DF2": 1.02, "optB88-vdW": 0.91, "HSE06-D3(BJ)": 1.05, "ωB97M-V": 1.25, "spread": "0.34 eV (34%)"}, "reaction_energy_with_the_by_product_in_the_gas_eV": {"r²SCAN+rVV10": -1.1, "rev-vdW-DF2": -1.08, "optB88-vdW": -1.28, "HSE06-D3(BJ)": -1.07, "ωB97M-V": -1.13, "spread": "0.21 eV (19%)"}, "desorption_barrier_of_the_by_product_eV": {"r²SCAN+rVV10": 0.04, "rev-vdW-DF2": 0.05, "optB88-vdW": 0.07, "HSE06-D3(BJ)": 0.06, "ωB97M-V": 0.05, "spread": "0.03 eV"}, "vibrations": "calculated", "log10_prefactor_per_second_at_500_C": 10.8}, "log10_rate_of_the_fastest_reaction_per_site_per_second": {"r²SCAN+rVV10": [-6.8, -5.9, -5.2], "rev-vdW-DF2": [-6.9, -5.9, -5.2], "optB88-vdW": [-6.0, -5.2, -4.5], "HSE06-D3(BJ)": [-7.1, -6.1, -5.4], "ωB97M-V": [-8.6, -7.5, -6.5], "spread": [2.6, 2.3, 2.0]}}}, "comparison": {"about": "These are calculated steps on ideal slabs, and no forecast of whether or where a film grows, even where the methods agree. A rule that we built on such steps called 22 of 50 published cases of selective deposition rightly (44%), where always saying “no selectivity” gets 25. What follows comes from the same states as the rates above. The precursor's uptake is how often an empty site gains it for at least a second. Where the bound molecule stays that long, every collision is assumed to count, less any that a calculated saddle before that state turns back. Otherwise it's the collisions times the chance of its likeliest reaction that leaves its central atom there. It has a range where a product can fall back or carry that atom off, or where the whole molecule, if it ignored its neighbours, would fill most sites but leaves within a second, as the further step that uses that state up takes a second or no time. Where r²SCAN+rVV10 has a by-product leave within that second, its calculated exit is the further step, and gives no range.", "log10_of_the_precursor's_uptake_on_Cl-terminated SiGe_over_that_on_SiO₂": {"r²SCAN+rVV10": ["-8.9 to -0.5", "-9.4 to -0.3", "-9.8 to -0.2"], "rev-vdW-DF2": ["-9.1 to 0.3", "-9.6 to 0.3", "-9.9 to 0.4"], "optB88-vdW": ["-9.3 to -0.1", "-9.8 to 0.0", "-10.1 to 0.1"], "HSE06-D3(BJ)": ["-7.6 to 0.5", "-8.3 to 0.5", "-8.8 to 0.5"], "ωB97M-V": ["-6.4 to 1.6", "-7.2 to 1.5", "-7.9 to 1.4"], "spread": [2.9, 2.6, 2.2]}, "at_500_C": "By r²SCAN+rVV10, on Cl-terminated SiGe the precursor is taken up by reacting (SiH₃Me → SiH₂Me* + H*), at under 10^-10 s⁻¹, or at about 10^-6 s⁻¹ if the product of another path (Cl* + SiH₃Me → H* + SiH₂MeCl), which can fall back or desorb, is used up at once. On SiO₂ the precursor is taken up by reacting (O–H* + SiH₃Me → O–SiH₂Me* + H₂), at about 10^-6 s⁻¹. Its calculated uptake is left undecided between the two by all 5 methods. It's under 10^-4 s⁻¹ on both by all 5 methods."}, "run_times": {"about": "Measured hours of all the calculations that this pair draws on, most of which other records share. A card is a GPU.", "programs": ["dft", "dft", "PET-MAD-S 1.6.0", "simple-dftd3 1.7"], "r²SCAN+rVV10": {"core_hours": 117.82}, "rev-vdW-DF2": {"core_hours": 6.75}, "optB88-vdW": {"core_hours": 7.98}, "HSE06-D3(BJ)": {"core_hours": 58.88}, "ωB97M-V": {"core_hours": 157.76, "card_hours": 0.01}, "searches, and other runs": {"core_hours": 42.95, "card_hours": 0.07}}}